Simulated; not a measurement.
{"formula": "TiSe3", "space_group": "P2_1/m", "property": "Seebeck coefficient against doping and temperature", "of": {"carriers": "holes"}, "method": {"name": "Boltzmann equation at a constant relaxation time, on HSE06's bands with spin–orbit coupling, as our own script fitted them to its levels and r²SCAN's", "program": "The DFT code and BoltzTraP2 26.3.1", "known_error": "In our tests on five undoped semimetals at 300 K, it had the wrong sign in two, and missed the measured coefficients by 8 to 79 μV/K, while it gave another, Fe₂VAl, a false gap of about 1 eV. In later tests with the DFT code on ScAs and WSi₂, whose bands overlap by over 1 eV, it had the right signs, and missed their small coefficients by up to 7 μV/K. In our tests on 16 doped crystals with gaps under 1 eV in r²SCAN, it missed 66 measured coefficients by 20 μV/K in the median, and nine in ten by under 70. Our checks add no k-points between the lines that a note describes, so a value can occasionally be off by several times what they show, above all where many bands cross near an edge, as in a supercell."}, "notes": ["Each mass is that of one parabolic band with as many holes and the same conductivity or Seebeck coefficient. Those are of the holes alone, and count the undoped crystal's own among them.", "While one sign of carrier conducts, the coefficient depends on how the relaxation time changes with energy, and not on its length. The second set of values has scattering in proportion to the density of states, which in doped crystals missed measurements by more, nearly always falling short, and sometimes had the wrong sign.", "Doping only moves the Fermi level in the static crystal's bands, which is crude at 10²¹ per cm³. Phonon drag and polarons are left out, and whether the crystal can be so doped or so heated isn't calculated."], "caution": "Some of these results are doubtful; see the notes after them.", "values": {"net_doping_per_cm3": [1e+18, 1e+19, 1e+20, 1e+21], "seebeck_coefficient_microvolt_per_K": {"300 K": [483, 288, 112, 42], "600 K": [4, 346, 190, 75], "900 K": [-162, -7, 231, 101]}, "seebeck_coefficient_with_scattering_by_density_of_states_microvolt_per_K": {"300 K": [428, 237, 85, 28], "600 K": [205, 314, 143, 49], "900 K": [27, 137, 183, 67]}, "seebeck_coefficient_by_axis_microvolt_per_K": {"best conducting": {"300 K": [482, 286, 104, 48], "600 K": [-155, 310, 166, 85], "900 K": [-294, -167, 275, 114]}, "second": {"300 K": [486, 292, 125, 31], "600 K": [474, 397, 217, 57], "900 K": [323, 359, 184, 78]}, "third": {"300 K": [451, 259, 114, 23], "600 K": [-223, 316, 218, 56], "900 K": [-221, -92, 241, 90]}}, "conductivity_over_relaxation_time_1e18_per_ohm_m_s": {"300 K": [0.046, 0.45, 4.0, 30], "600 K": [0.13, 0.4, 3.6, 30], "900 K": [1.0, 1.0, 3.5, 30]}, "conductivity_over_relaxation_time_by_axis_1e18_per_ohm_m_s": {"best conducting": {"300 K": [0.083, 0.82, 7.1, 58], "600 K": [0.27, 0.68, 5.8, 58], "900 K": [2.4, 2.1, 5.2, 58]}, "second": {"300 K": [0.053, 0.52, 4.7, 31], "600 K": [0.097, 0.5, 4.8, 31], "900 K": [0.66, 0.91, 5.0, 31]}, "third": {"300 K": [0.0023, 0.021, 0.15, 2.0], "600 K": [0.0099, 0.019, 0.16, 1.8], "900 K": [0.075, 0.066, 0.18, 1.7]}}, "undoped_seebeck_coefficient_microvolt_per_K": {"300 K": -192, "600 K": -190, "900 K": -179}, "undoped_seebeck_coefficient_with_scattering_by_density_of_states_microvolt_per_K": {"300 K": 203, "600 K": 57, "900 K": 12}, "undoped_seebeck_coefficient_by_axis_microvolt_per_K": {"best conducting": {"300 K": -388, "600 K": -328, "900 K": -306}, "second": {"300 K": 801, "600 K": 436, "900 K": 315}, "third": {"300 K": -652, "600 K": -352, "900 K": -232}}, "undoped_conductivity_over_relaxation_time_1e18_per_ohm_m_s": {"300 K": 0.00051, "600 K": 0.13, "900 K": 1.0}, "undoped_conductivity_over_relaxation_time_by_axis_1e18_per_ohm_m_s": {"best conducting": {"300 K": 0.0012, "600 K": 0.3, "900 K": 2.4}, "second": {"300 K": 0.00027, "600 K": 0.07, "900 K": 0.63}, "third": {"300 K": 7.7e-05, "600 K": 0.012, "900 K": 0.077}}, "undoped_carriers_of_each_sign_per_cm3": {"300 K": 4700000000000000.0, "600 K": 1.3e+18, "900 K": 1.1e+19}, "fermi_level_below_the_valence_band_top_eV": {"300 K": [-0.08, -0.02, 0.07, 0.32], "600 K": [-0.19, -0.1, 0.04, 0.31], "900 K": [-0.19, -0.16, -0.01, 0.3]}, "conductivity_mass_in_electron_masses": {"300 K": [0.61, 0.62, 0.71, 0.93], "600 K": [0.73, 0.73, 0.78, 0.93], "900 K": [0.81, 0.81, 0.84, 0.94]}, "seebeck_mass_in_electron_masses": {"300 K": [0.92, 0.92, 0.89, 1.4], "600 K": [null, 0.93, 0.95, 1.3], "900 K": [1.0, null, 1.0, 1.2]}, "highest_power_factor_over_relaxation_time_1e10_W_per_m_K2_s": {"300 K": 5.5, "600 K": 17, "900 K": 31}, "doping_at_that_power_factor_per_cm3": {"300 K": 5e+19, "600 K": 9e+20, "900 K": 8e+20}, "seebeck_coefficient_at_that_power_factor_microvolt_per_K": {"300 K": 161, "600 K": 81, "900 K": 114}, "with_a_coefficient_of_at_least_100_microvolt_per_K": {"highest_power_factor_over_relaxation_time_1e10_W_per_m_K2_s": {"600 K": 16}, "doping_at_that_power_factor_per_cm3": {"600 K": 5e+20}, "seebeck_coefficient_at_that_power_factor_microvolt_per_K": {"600 K": 100}}, "gap_of_these_bands_eV": 0.46}, "structure": {"cell": {"a": 5.328, "b": 3.551, "c": 9.28, "beta": 97.81}, "sites": [["Ti", "2e", 0.2144, 0.25, 0.3443], ["Se", "2e", 0.0465, 0.25, 0.8203], ["Se", "2e", 0.6132, 0.25, 0.8277], ["Se", "2e", 0.7371, 0.25, 0.4504]], "relaxed_in": "r²SCAN+rVV10", "starting_structure": "a calculated one from the Alexandria database"}, "ground_state": {"method": "r²SCAN+rVV10", "program": "dft", "energy_above_hull_meV_per_atom": 11, "magnetic_order": "none"}, "notes_on_the_results": {"notes": ["The bands are r²SCAN's, corrected by a fit to HSE06's own levels at 42 k-points. Near the edges the fit misses a point that is left out of it by about 7 meV, on average.", "The bands have a gap of 0.46 eV, against a gap of 0.14 eV in r²SCAN with spin–orbit coupling. HSE06 was made self-consistent on a thin k-mesh, which can widen a narrow gap by about 0.05 eV.", "Within 0.3 eV of their top, the valence bands have maxima at Γ (one valley) and at Γ (one valley, 0.19 eV lower).", "The sums count the calculated bands' states within 1.2 eV of the band edges, with BoltzTraP2's limit on the Fermi function's argument (fd._FD_XMAX) set to 60. For the second set, our script finds the mean squared velocity at each energy in bins of 0.005 meV, on up to eight randomly shifted k-meshes.", "BoltzTraP2 interpolated the bands from 1,710 k-points that symmetry leaves distinct, and misses further points near the edges by about 3 meV. The crystal's lattice planes lie up to 9.2 Å apart, so each k-point near a band edge was put on a line of 16 across the zone, at right angles to those planes. As a check, the sums were repeated with lines of half as many, and with a Fourier series that is smoother from one line to the next, each time with other random shifts. That changes the given tables of Seebeck coefficients and conductivities by 3% or less, with a coefficient's size taken as at least 86 μV/K and at most 500. A Seebeck mass is also null where the coefficient is under 10 μV/K in size.", "The undoped crystal's own electrons and holes change the coefficient by 10 μV/K or more up to 10¹⁹ per cm³ at 600 K and up to 10²⁰ at 900 K, and the second set's often at heavier doping and lower temperature too. Those values, of which some even have their sign reversed, hang on the gap, and on giving electrons and holes the same relaxation time.", "The undoped values hang on the gap, and the coefficient above all on the assumption that electrons and holes have the same relaxation time. At 300, 600 and 900 K the two sets disagree even in its sign, so the bands alone don't settle it. At 300 K they hold only for a perfect crystal, since a real one's defects can outnumber so few carriers.", "The values without an axis are for grains of all orientations side by side. In so low a symmetry the axes are the conductivity's principal ones, which are found anew at each doping and temperature. It can conduct under 5% as well along the third as it does at best, so the coefficient there is of little use, and a few carriers of the other sign can set it.", "The highest power factor is sought among the dopings of 10¹⁷ to 10²¹ per cm³ that give the coefficient the carriers' own sign, and leave the Fermi level within 0.5 eV of the gap. At 600 K its coefficient is under 100 μV/K in size, so the carriers' own conduction of heat would leave a poor thermoelectric.", "The remaining notes are on the crystal's structure and ground state.", "In r²SCAN+rVV10, a gap as narrow as this crystal's is often half the real one, or less."]}, "run_times": {"this_property": ["r²SCAN single point, 2 runs (8 atoms): 6 s (60 k-points) and 12 s (224 k-points) on 4 vCPUs (Intel Xeon 6975P-C).", "r²SCAN single point with band energies, 2 runs (8 atoms, 140 k-points): 11 s (bands at 190 k-points) and 15 s (bands at 28 k-points) on 4 vCPUs.", "r²SCAN+SOC single point with band energies, 21 runs (8 atoms, 120 k-points): from 10 s (bands at 12 k-points) to 78 s (bands at 114 k-points) on 16 vCPUs, summing to 12 min.", "Gaussian-process model of a hybrid's correction to the bands, 3 runs: 1 to 2 s each on 4 vCPUs (AMD EPYC), summing to 5 s.", "HSE06+SOC single point with band energies, 2 runs (8 atoms, 30 k-points, light settings): 72 s (bands at 12 k-points) and 88 s (bands at 18 k-points) on 16 vCPUs (AMD EPYC).", "BoltzTraP2, band interpolation and Boltzmann transport, 3 runs (8 atoms, 9 bands): from 14 s (898 irreducible k-points) to 24 s (1,710 irreducible k-points) on 4 vCPUs (AMD EPYC), summing to 56 s.", "BoltzTraP2, band interpolation and search for valleys (8 atoms, 9 bands, 573 irreducible k-points): 4 s on 4 vCPUs (AMD EPYC).", "Together these used 4.0 vCPU-hours."]}}